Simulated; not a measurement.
{"formula": "InAl3As4", "space_group": "P-43m", "property": "relaxed structure and formation energy", "method": {"name": "r²SCAN", "program": "dft", "known_error": "On compounds other than oxides and halides in our tests, it missed measured formation enthalpies by 0.06 eV per atom and volumes by 1.6% on average. Its competing phases and elements may have used one too. Put on one zero, their energies agreed within 0.13 meV per atom in nine of ten, but about one magnetic run in fifty ended in another state."}, "notes": ["A learned potential took the relaxation's first steps, and DFT finished it. No distortion of lower symmetry was looked for, except any that an order of spins or orbitals brings, so the crystal may be unstable against one.", "The hull is built from a list of measured and predicted phases of these elements, in the same method. Most of those were relaxed by a learned potential and then loosely by DFT, which in a few left the potential's cell as it was.", "Our list of phases has no other structure of this formula, so none was compared.", "The gap in r²SCAN is typically 20 to 30% too narrow, by our tests."], "values": {"formation_energy_eV_per_atom": -0.556, "energy_above_hull_meV_per_atom": 11, "cohesive_energy_eV_per_atom": 3.64, "band_gap_eV": 1.88, "gap_is_direct": true, "least_direct_gap_eV": 1.88, "density_g_per_cm3": 4.26, "volume_Å3_per_atom": 24.13, "magnetic_order": "none", "dimensions_of_bonding": 3, "is_polar": false, "nearest_neighbours_Å": {"Al–As": 2.47, "In–As": 2.61}, "neighbours": {"In": "4 As at 2.61 Å [InAs₄ tetrahedron]", "Al": "4 As at 2.47 Å [AlAs₄ tetrahedron, angles 105 to 112°]", "As": "3 Al at 2.47 Å and 1 In at 2.61 Å"}, "lowest_mixture_of_other_formulas": [{"formula": "AlAs", "space_group": "F-43m", "share_of_atoms": 0.75, "formation_energy_eV_per_atom": -0.626, "structure_is_from": "the Materials Project"}, {"formula": "InAs", "space_group": "F-43m", "share_of_atoms": 0.25, "formation_energy_eV_per_atom": -0.39, "structure_is_from": "the Materials Project"}], "energy_above_that_mixture_meV_per_atom": 11}, "structure": {"cell": {"a": 5.78}, "sites": [["In", "1a", 0, 0, 0], ["Al", "3c", 0, 0.5, 0.5], ["As", "4e", 0.2606, 0.2606, 0.2606]], "relaxed_in": "r²SCAN", "before_relaxation": {"source": "an ordered model of a disordered alloy, made by putting other elements into a structure from the Materials Project or the Crystallography Open Database and relaxing it with the learned potential PET-OMat", "space_group": "P-43m", "cell": {"a": 5.839}, "sites": [["In", "1a", 0, 0, 0], ["Al", "3c", 0, 0.5, 0.5], ["As", "4e", 0.2606, 0.2606, 0.2606]]}}, "notes_on_the_results": {"notes": ["Through its 4 As, In shares corners with 12 Al. Through its 4 As, Al shares corners with 4 In and 8 Al (Al–As–Al 112°).", "The formation energy is relative to tetragonal In, fcc Al and black As (not its usual form).", "No moments survive from a start with parallel spins.", "The band gap is direct, at Γ."]}, "run_times": {"relaxation_and_ground_state": ["The learned potential PET-MAD, first guess at the structure, which DFT may not use (8 atoms): 11 s on 4 vCPUs (AMD EPYC).", "r²SCAN single point, 2 runs (8 atoms): 10 s (54 k-points, spin-polarised) and 13 s (256 k-points) on 4 vCPUs.", "r²SCAN relaxation (8 atoms, 54 k-points, 4 steps): 9 s on 4 vCPUs (AMD EPYC).", "r²SCAN single point with band energies, 2 runs (8 atoms, 54 k-points): 8 s (bands at 2 k-points) and 12 s (bands at 19 k-points) on 4 vCPUs (Intel Xeon).", "Together these used 4.2 vCPU-minutes."]}}